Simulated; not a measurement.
{"formula": "La2ZnTi3O10", "space_group": "I-4m2", "property": "band gap", "method": {"name": "HSE06, without phonons or spin–orbit coupling, but for the values that name the coupling", "program": "dft", "known_error": "In our tests on 25 oxides of early transition metals to which it gave 2 to 4 eV, HSE06 missed the measured gap, mostly an edge of absorption, by 0.4 eV on average, and was usually too wide."}, "notes": ["Coordinates of k are in the reciprocal axes of the conventional cell."], "structure": {"cell": {"a": 3.822, "c": 26.933}, "sites": [["La", "4e", 0, 0, 0.4196], ["Zn", "2c", 0, 0.5, 0.25], ["Ti", "2a", 0, 0, 0], ["Ti", "4e", 0, 0, 0.1574], ["O", "4e", 0, 0, 0.0719], ["O", "4e", 0, 0, 0.2236], ["O", "4f", 0, 0.5, 0.0008], ["O", "4f", 0, 0.5, 0.1435], ["O", "4f", 0, 0.5, 0.6401]], "relaxed_in": "r²SCAN", "starting_structure": "a calculated one from the Materials Project"}, "values": {"band_gap_eV": 3.67, "gap_type": "indirect", "valence_top_at": "zone-boundary point k = (0.5, 0.5, 0)", "conduction_bottom_at": "Γ", "least_direct_gap_eV": 3.82, "least_direct_gap_at": "Γ", "band_gap_with_spin_orbit_eV": 3.67}, "ground_state": {"method": "r²SCAN", "program": "dft", "energy_above_hull_meV_per_atom": 45, "band_gap_eV": 2.59, "magnetic_order": "none"}, "notes_on_the_results": {"notes": ["Spin–orbit coupling doesn't change the gap in r²SCAN on this structure, and so is taken not to change HSE06's."]}, "run_times": {"this_property": ["HSE06 single point with band energies (16 atoms, 49 k-points, bands at 5 k-points): 32 s on 16 vCPUs (AMD EPYC).", "r²SCAN+SOC single point with band energies (16 atoms, 49 k-points, with a search for the band edges over many further k-points): 49 s on 16 vCPUs (AMD EPYC).", "Together these used 22 vCPU-minutes.", "Of these, the runs added for a study of the band edges with spin–orbit coupling (methods run: r²SCAN+SOC) used 13 vCPU-minutes.", "A calculation may also rest on runs that weren't added for it."]}}